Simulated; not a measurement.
{"formula": "SrMgAu2Ga2", "space_group": "P-3m1", "property": "surface energy and work function", "of": {"face": "(1 0 -1 1)", "terminations": ["Mg, with Au at 0.50 Å beneath it as cut", "Au, with Ga at 1.10 Å beneath it as cut"]}, "method": {"name": "r²SCAN on a slab", "program": "dft", "known_error": "In our r²SCAN tests, work functions were 0.2 eV too low on average and up to 0.7 (37 faces of 16 crystals), and five elements' mean surface energies within 21% of measurement; compounds' are untested."}, "notes": ["The surface stress is rough: in our test on one face of a metal, it went from 0.8 to 1.9 N/m with the mesh and the thickness.", "The cut breaks 10.7 Sr–Au (3.47 Å), 8.0 Mg–Au (2.93 Å), 8.0 Mg–Ga (2.97 Å), 5.3 Au–Ga (2.57 Å), 5.3 Sr–Ga (3.42 Å) and 2.7 Sr–Mg (3.74 Å) bonds per nm², for the two new faces together.", "The slab's two sides differ, so its energy and stress are their means, and any pair of numbers is in the order of the terminations.", "The slab is bare and stoichiometric. A learned potential (PET-OMat) chose its cut and starting positions, from which r²SCAN relaxed it, with its middle held. A reconstruction may have been missed, and no other thickness was tried.", "The values leave out spin–orbit coupling."], "structure": {"cell": {"a": 4.456, "c": 7.474}, "sites": [["Sr", "1a", 0, 0, 0], ["Mg", "1b", 0, 0, 0.5], ["Au", "2d", "1/3", "2/3", 0.3125], ["Ga", "2d", "1/3", "2/3", 0.6993]], "relaxed_in": "r²SCAN", "starting_structure": "a calculated one from the Alexandria database", "slab": {"atoms": 30, "thickness_A": 17.1, "surface_cell": {"a": 4.46, "b": 8.7, "gamma": 75.2}}}, "values": {"mean_surface_energy_J_per_m2": 0.95, "work_function_eV": [3.58, 3.89], "mean_tensile_surface_stress_averaged_over_directions_N_per_m": 0.5, "outer_atoms_move_out_from_slab_middle_A": [{"Mg": -0.17}, {"Au": -0.32}]}, "ground_state": {"method": "r²SCAN", "program": "dft", "energy_above_hull_meV_per_atom": 0, "magnetic_order": "none"}, "notes_on_the_results": {"notes": ["Another cut of this face gives 0.95 J/m²."]}, "run_times": {"this_property": ["The learned potential PET-OMat, first guess at the structure, which DFT may not use (6 atoms): 10 s on 4 vCPUs (AMD EPYC).", "The learned potential PET-OMat, screening and relaxations of candidate slabs, 3 runs (at most 112 atoms): from 35 s (1 face) to 2.1 min (12 faces) on 16 vCPUs (Intel Xeon), summing to 3.3 min.", "r²SCAN relaxation in a fixed cell, 7 runs (cell with vacuum): from 13 s (12 atoms, 81 k-points, 5 steps) to 2.6 min (48 atoms, 27 k-points, 6 steps) on 16 vCPUs, summing to 9.9 min.", "r²SCAN single point, 4 runs: from 32 s (6 atoms, 1,521 k-points) to 2.0 min (6 atoms, 1,768 k-points) on 4 vCPUs (Intel Xeon), summing to 5.4 min.", "r²SCAN single point, 10 runs: from 28 s (12 atoms, 819 k-points) to 2.5 min (30 atoms, 91 k-points, cell with vacuum) on 16 vCPUs, summing to 14 min.", "Together these used 7.6 vCPU-hours.", "These runs were for 7 cuts of its faces together."]}}